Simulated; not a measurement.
{"formula": "Bi2MgPdO6", "space_group": "P2_1/c", "property": "band gap", "method": {"name": "HSE06, without phonons or spin–orbit coupling, but for the values that name the coupling", "program": "dft", "known_error": "We have no test on such crystals, and in our tests on nine compounds of Pd, Pt or Ir without moments, none an oxide, fluoride or chloride, HSE06 missed the measured gap by 0.3 eV on average, either way."}, "notes": ["The change that spin–orbit coupling makes to the gap is from HSE06 made self-consistent with it.", "Coordinates of k are in the reciprocal axes of the conventional cell."], "values": {"band_gap_eV": 2.13, "gap_type": "indirect", "valence_top_at": "zone-boundary point k = (0, 0.5, 0)", "conduction_bottom_at": "Γ", "least_direct_gap_eV": 2.21, "least_direct_gap_at": "Γ", "band_gap_with_spin_orbit_eV": 2.06, "least_direct_gap_with_spin_orbit_eV": 2.14}, "structure": {"cell": {"a": 5.467, "b": 5.778, "c": 9.489, "beta": 124.11}, "sites": [["Bi", "4e", 0.2367, 0.0657, 0.7298], ["Mg", "2a", 0, 0, 0], ["Pd", "2d", 0.5, 0, 0.5], ["O", "4e", 0.1633, 0.0389, 0.2562], ["O", "4e", 0.2103, 0.6817, 0.0243], ["O", "4e", 0.3505, 0.223, 0.0604]], "relaxed_in": "r²SCAN", "starting_structure": "a calculated one from the Alexandria database"}, "ground_state": {"method": "r²SCAN", "program": "dft", "energy_above_hull_meV_per_atom": 23, "band_gap_eV": 1.24, "band_gap_with_spin_orbit_eV": 1.19, "magnetic_order": "none"}, "run_times": {"this_property": ["HSE06 single point with band energies, 2 runs (20 atoms): 22 s (18 k-points, bands at 2 k-points) and 57 s (75 k-points, bands at 8 k-points) on 16 vCPUs (AMD EPYC).", "HSE06+SOC single point with band energies (20 atoms, 18 k-points, bands at 2 k-points): 1.8 min on 32 vCPUs (AMD EPYC).", "Together these used 79 vCPU-minutes."]}}